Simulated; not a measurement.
{"formula": "LaMg3As3", "space_group": "R-3", "property": "Bader charges", "method": {"name": "r²SCAN+rVV10, with Bader's analysis of the density", "program": "our DFT code", "known_error": "In our tests on over 100 crystals, our DFT code's and VASP's mean charges of an element differed by 0.01 e in the median, and by about 0.3 e at most, in perchlorates, where our DFT code's match a calculation with all the electrons."}, "notes": ["A Bader charge is not an oxidation state: in a salt it's usually smaller, and in an alloy it also counts how the atoms share the space.", "Our own script averages the atoms' charges, and gives any maximum of the density on a bond between two like atoms of a non-metal or metalloid to those atoms.", "The remaining notes are on the crystal's structure and ground state.", "The gap in r²SCAN+rVV10 is typically 20 to 30% too narrow, by our tests."], "values": {"mean_charges_e": {"La": 1.7, "Mg": 1.59, "As": -2.16}, "mean_basin_volumes_Å3": {"La": 22.7, "Mg": 7.0, "As": 44.7}}, "structure": {"cell": {"a": 7.605, "c": 21.424}, "sites": [["La", "6c", 0, 0, 0.1666], ["Mg", "18f", 0.0068, 0.317, 0.6212], ["As", "18f", 0.004, 0.3512, 0.4146]], "relaxed_in": "r²SCAN+rVV10", "starting_structure": "a calculated one from the Alexandria database"}, "ground_state": {"method": "r²SCAN+rVV10", "program": "our DFT code", "energy_above_hull_meV_per_atom": 31, "magnetic_order": "none"}, "run_times": {"this_property": ["Our DFT code, r²SCAN+rVV10 single point with Bader charges (14 atoms, 100 k-points): 43 s on 4 vCPUs (AMD EPYC)."]}}